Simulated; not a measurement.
{"title": "SOCl₂ breaking its S–Cl bond, on bare 4H-SiC(11-20)", "sort": "an etchant's dissociation", "process": "chemical etching, by neutral molecules or atoms in a vacuum, with no ions, light or solvent", "equation": "the surface + SOCl₂(g) → 2 Cl (each on 1 Si) + SO (on 1 C and 1 Si)", "notation": "A star marks an atom that is bound to the rest of the solid, a dot a dangling bond, and (g) one molecule or atom in the gas.", "surface": "bare 4H-SiC(11-20).", "molecules": ["SOCl₂, thionyl chloride"], "series": [{"series": "A molecule breaks one of its bonds on a bare surface (the surface: bare 4H-SiC(11-20))", "what_changes": "the etchant", "here": "SOCl₂"}, {"series": "A molecule breaks one of its bonds on a bare surface (the etchant: SOCl₂)", "what_changes": "the surface and its site", "here": "bare 4H-SiC(11-20)"}], "method": {"slab": "The slab was cut from the bulk crystal, with 7 atomic layers and a bare, relaxed back. The lowest 3 are held. The best arrangements from annealing with the learned potential PET-MAD-S were at most 0.01 eV lower in DFT. For this record DFT relaxed all but the 48 held atoms of the slab's 112 (Si₅₆C₅₆), in a periodic cell of 10.65 by 10.07 Å at 90° (1.07 nm²) that is 27.5 Å high.", "dft": "Plane-wave PAW DFT, with a cutoff of 540 eV (around which the plane waves fade out), a 2×2 mesh of k-points shifted from Γ by 0.5 and 0.5 of a step, Gaussian smearing of 0.01 eV and a dipole correction. Each gas is one molecule in a box, at the same cutoff. Structures were converged on r²SCAN+rVV10's own forces, to 0.03 eV/Å unless a doubt says otherwise, by our optimiser, in which a learned potential only chooses the next point. Each energy is then a single point with a search for lower electronic states, magnetic ones included. The values in HSE06-D3(BJ), rev-vdW-DF2 and RPBE are such single points on r²SCAN+rVV10's structures, and not those methods' own minima or saddles. RPBE has no dispersion term, so can put a state that dispersion binds, as it does a large adsorbed molecule, far too high.", "search": "Paths were searched with the potential PET-MAD (PET-MAD-S 1.6, learned from r²SCAN without spin), with D3(BJ) added. From 6 choices of reacting atoms it relaxed 80 poses with the bonds half made, tried to climb from 16 of them to saddles, and drove the bonds from 10 other starts, and found 9 paths, repeats included. The choices were of these sorts: with only Cl drawn to Si; with Cl drawn to Si and S to C; with Cl drawn to Si and S to Si. One of the lowest paths was then tried in DFT. A lower path, or another reaction altogether, may exist. Any barrier between the gas and the path's start wasn't searched for in DFT. Beside those counts, a second search from 40 new starts, with another learned potential, offered DFT no further path. The lowest product was sought from poses of the whole gas, and then by 633 relaxations in another learned potential, with the fragments set down at random sites or as in like cases' products. DFT relaxed 6 of the forms that those searches gave. The times that are listed leave out those searches' runs on the potentials.", "zero_point_terms": "They are harmonic, from the vibrations of 8 atoms at and around the reacting bonds, with all the others held."}, "known_errors": ["This sort of step hasn't been checked against measurements. Where 17 saddles from the same search were set against experiments, mostly for small molecules on silicon and metals, r²SCAN+rVV10's energy from the gas was off by 0.38 eV on average (70% of their mean size), and too low in 16.", "In a random 44 steps with a whole barrier, a harder search from another seed moved that by a mean 0.04 eV (3%), and lowered no highest saddle by over 0.05 eV, but in two it found only a barrier 0.3 or 0.5 eV (5 or 48%) higher. Of eight with a partial or stray path, it lowered one by 1.05 eV (75% of those barriers' mean). Of 11 with no barrier, it gave a saddle in one. ", "Energies are electronic ones, extrapolated to no smearing, with no zero-point, thermal or entropy terms and no spin–orbit coupling. They hold for this slab and coverage, and the slab's size wasn't varied for this case."], "doubts": ["Some of these results are doubtful; see the notes after them."], "reacting_bonds": {"mechanism_searched": "One S–Cl bond parts. The halves were drawn towards open atoms of the surface, but are free to end anywhere, or to part further.", "site_and_mechanism": "with Cl drawn to Si and S to Si", "bonds_to_break": ["Cl115–S113"], "pairs_that_the_search_drew_together": ["Si97–Cl115", "Si101–S113"]}, "outcome": "No barrier was found along this path. DFT followed it downhill to the reacted state. It starts 0.30 eV below the reactants apart, with the gas's nearest atom 3.7 Å from one of the surface's. The lowest product found with no other bond of the gas parted is Cl (on 1 Si) + SOCl (on 1 C and 1 Si). At another site the product's fragments didn't hold, but parted further as DFT relaxed them, for a reaction energy of -6.26 eV in r²SCAN+rVV10.", "values": [{"quantity": "barrier from the path's start to its end", "definition": "No saddle was found, in r²SCAN+rVV10. The other methods didn't test that.", "eV": {"r²SCAN+rVV10": 0.0}}, {"quantity": "reaction energy", "definition": "The energy of the path's end less that of the reactants apart. It's negative where the step releases energy. The product is the minimum in which this path ends, and may not be the lowest.", "eV": {"r²SCAN+rVV10": -3.73, "HSE06-D3(BJ)": -3.79, "rev-vdW-DF2": -3.56, "RPBE": -2.39}, "agreement": "The slab's 3 methods with dispersion agree on the sign, and span 0.23 eV, or 6% of r²SCAN+rVV10's value. RPBE, without dispersion, has the same sign as r²SCAN+rVV10.", "zero_point_term_to_add_eV": {"r²SCAN+rVV10": 0.01}}, {"quantity": "reaction energy to the lowest product found", "definition": "The energy of the same bond's splitting, to the lowest product of a separate search over sites and conformers, which a learned potential proposed and DFT relaxed. No path to that product was calculated. This case's series take this value. In it S113 is bonded to O114, C105 and Cl116; Cl115 is bonded to Si97.", "eV": {"r²SCAN+rVV10": -4.63, "HSE06-D3(BJ)": -4.91, "rev-vdW-DF2": -4.28, "RPBE": -3.02}, "agreement": "The slab's 3 methods with dispersion agree on the sign, and span 0.63 eV, or 14% of r²SCAN+rVV10's value. RPBE, without dispersion, has the same sign as r²SCAN+rVV10."}], "states": {"about": "All of these are r²SCAN+rVV10's, unless a key names another method. An atom's number is its place in the cell, and a bonded neighbour is any atom within about 1.3 times the sum of the covalent radii, which at a saddle can be a mere contact. Energies count from the surface before the step, with any arriving gas far away. A slab's gap and edges are those of the whole thin slab at its k-points, surface states and underside included, so they aren't the material's own. Those points omit Γ, so they can overstate even the slab's gap, and serve only to compare states. Where a molecule has no bound empty level, its LUMO is a state of its box. The dipole is the whole cell's, and is positive where its positive end is on top.", "in_order": [{"state": "the surface before the step", "is": "a minimum", "bonded_neighbours_Å": {"Si97": "C105 1.76, C112 1.77, C95 1.85", "Si101": "C109 1.75, C105 1.77, C90 1.84"}, "bader_charges_e": {"Si97": 2.76, "Si101": 2.74}, "gap_eV": {"r²SCAN+rVV10": 1.4, "HSE06-D3(BJ)": 1.97}, "band_edges_from_the_vacuum_eV": {"r²SCAN+rVV10": {"highest_filled": -5.71, "lowest_empty": -4.3}, "HSE06-D3(BJ)": {"highest_filled": -6.03, "lowest_empty": -4.05}}, "dipole_e_Å": 0.0}, {"state": "the arriving gas", "is": "a molecule of SOCl₂", "lengths_Å": {"Cl115–S113": 2.09}, "bonded_neighbours_Å": {"S113": "O114 1.44, Cl115 2.09, Cl116 2.09", "Cl115": "S113 2.09"}, "bader_charges_e": {"S113": 1.76, "Cl115": -0.27}, "homo_lumo_gap_eV": {"r²SCAN+rVV10": 4.43, "HSE06-D3(BJ)": 5.38}}, {"state": "the path's start", "is": "no minimum, but the point from which DFT's free relaxation began, as the potential's search placed it", "energy_eV": -0.3, "lengths_Å": {"Cl115–S113": 2.11, "Si97–Cl115": 3.73, "Si101–S113": 3.82}}, {"state": "the path's end", "is": "a minimum", "energy_eV": -3.73, "lengths_Å": {"Cl115–S113": 4.14, "Si97–Cl115": 2.07, "Si101–S113": 3.41}, "bonded_neighbours_Å": {"Si97": "C105 1.81, C112 1.83, C95 1.95, Cl115 2.07", "Si101": "C109 1.75, C105 1.76, C90 1.87", "S113": "O114 1.46, C106 1.78, Si98 2.71", "Cl115": "Si97 2.07"}, "bader_charges_e": {"Si97": 2.94, "Si101": 2.71, "S113": 1.46, "Cl115": -0.8, "sum over the atoms from the gas": -1.19}, "gap_eV": {"r²SCAN+rVV10": 0.15, "HSE06-D3(BJ)": 0.52}, "dipole_e_Å": -0.26, "other_bonds_since_the_reactants": "Si98–S113, Si100–Cl116 and C106–S113 formed, and S113–Cl116 parted"}]}, "structures": {"about": "Positions in Å of the reacting groups and the atoms that hold them, with the vacuum along +z. The minima and saddles are r²SCAN+rVV10's. The slab is periodic in its plane, so two bonded atoms may be printed a cell apart.", "the path's start": "C90 8.01 8.20 13.73; C95 6.22 10.70 13.75; Si97 5.16 9.95 15.08; Si98 10.48 9.95 15.06; Si100 10.83 4.92 15.06; Si101 6.91 7.45 15.01; C105 5.34 8.21 15.30; C106 10.66 8.21 15.29; C109 7.08 5.72 15.20; C112 3.58 10.75 15.20; S113 6.89 7.99 18.80; O114 7.82 8.03 19.90; Cl115 5.90 9.84 18.74; Cl116 5.28 6.80 19.38", "the path's end": "C90 8.00 8.18 13.76; C95 6.21 10.68 13.79; Si97 5.25 10.00 15.34; Si98 10.58 10.10 14.96; Si100 10.73 4.96 15.27; Si101 6.85 7.43 15.03; C105 5.28 8.19 15.26; C106 10.70 8.29 15.30; C109 7.05 5.71 15.18; C112 3.58 10.74 15.19; S113 9.66 8.29 16.75; O114 10.43 8.75 17.90; Cl115 6.21 10.54 17.10; Cl116 9.86 5.58 17.10"}, "notes_on_the_results": {"doubts": ["By the path's end, S113–Cl116 parted too. The search didn't ask for that, and the energies include it."]}, "run_times": ["search for the step's paths with the learned potential PET-MAD and D3(BJ) (116 atoms): 996 s on 16 vCPUs (AMD EPYC).", "starts for a second search with the learned potential PET-MAD and D3(BJ) (116 atoms): 363 s on 8 vCPUs (AMD EPYC).", "searches for saddles and their ends with a learned potential, and not DFT (116 atoms): 24 s on one shared H100.", "r²SCAN+rVV10 relaxation, with the learned potential PET-MAD choosing the steps, 11 runs (112 to 116 atoms): 38 to 563 s each on 16 vCPUs (AMD EPYC, AMD EPYC 9755, Intel Xeon 6975P-C, Intel Xeon Platinum 8259CL).", "r²SCAN+rVV10 single point, with a search for lower electronic states, 13 runs (112 to 116 atoms): 87 to 785 s each on 16 vCPUs (AMD EPYC, AMD EPYC 9755, Intel Xeon, Intel Xeon 6975P-C, Intel Xeon Platinum 8259CL).", "r²SCAN+rVV10 relaxation of a molecule in the DFT code, with the learned potential PET-MAD choosing the steps (4 atoms): 26 s on 8 vCPUs (AMD EPYC).", "r²SCAN+rVV10 single point of a molecule in the DFT code, with a search for lower electronic states (4 atoms): 29 s on 8 vCPUs (AMD EPYC).", "r²SCAN+rVV10 search for saddles and their ends in the DFT code, with the learned potential PET-MAD choosing the steps (116 atoms): 252 s on 16 vCPUs (AMD EPYC).", "rev-vdW-DF2 single point, with a search for lower electronic states, 3 runs (112 to 116 atoms): 56 to 178 s each on 16 vCPUs (AMD EPYC, Intel Xeon, Intel Xeon 6975P-C).", "RPBE single point, with a search for lower electronic states, 3 runs (112 to 116 atoms): 56 to 138 s each on 16 vCPUs (AMD EPYC, Intel Xeon 6975P-C).", "HSE06-D3(BJ) single point, with a search for lower electronic states, 3 runs (112 to 116 atoms): 18 to 19 s each on one H100.", "rev-vdW-DF2 single point of a molecule in the DFT code, with a search for lower electronic states (4 atoms): 25 s on 8 vCPUs (AMD EPYC).", "RPBE single point of a molecule in the DFT code, with a search for lower electronic states (4 atoms): 14 s on 8 vCPUs (AMD EPYC).", "HSE06-D3(BJ) single point of a molecule in the DFT code, with a search for lower electronic states (4 atoms): 24 s on 8 vCPUs (AMD EPYC).", "r²SCAN+rVV10 force constants by finite differences in the DFT code, 2 runs (112 to 116 atoms): 417 to 787 s each on 16 vCPUs (AMD EPYC 9755, Intel Xeon 6975P-C).", "r²SCAN+rVV10 force constants by finite differences in the DFT code (4 atoms): 85 s on 8 vCPUs (AMD EPYC)."]}